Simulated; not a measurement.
{"formula": "CaSi2O5", "space_group": "C2/c", "property": "the bulk modulus, at the volume where the RPA's energy is least", "method": {"name": "the RPA on the bulk modulus, starting from the crystal as relaxed in r²SCAN", "program": "VASP 6.6.1; our DFT code", "by_quantity": ["bulk modulus: RPA; Reuss's bound; only a stand-in for this quantity"], "in_general": "Exact exchange plus correlation in the random-phase approximation (RPA), on r²SCAN's orbitals (usually PBEsol's with Na), at five volumes, without vibrations. The ground state's method gives the curve's shape. Against measurements listed by Goldzak et al. (2022) and Levämäki et al. (2014), it missed on average by 2% for seven simple insulators, 4% for ten nonmagnetic transition metals and 7% for five soft metals. r²SCAN missed by 3, 8 and 6%. VASP gives the exchange and correlation energies, or our DFT code for a soft metal, and the other repeats them only in a separate check. Our own scripts choose the cells, combine and extrapolate the runs, and fit the curve.", "caveats": ["The error is judged from the energies' scatter and their changes with the settings, and from the error of the volume, on which a modulus depends steeply. It leaves out the RPA's own error."]}, "notes": ["VASP calculated the energy by the RPA, with exact exchange, on r²SCAN's orbitals, at 8.22, 9.08, 10.04, 11.10 and 12.26 Å³ per atom. The cell's shape changes as it does under a slight pressure in r²SCAN. At each volume, r²SCAN relaxed the atoms.", "The exact exchange has a correction for the frozen outer core of Si, from separate runs with and without those shells in the valence.", "The error is judged from the energies' scatter and their changes with the settings, and from the error of the volume, on which a modulus depends steeply. It leaves out the RPA's own error. The calculations went as far as 18 k-points, with reduced cutoffs on the finest mesh."], "structure": {"cell": {"a": 6.355, "b": 8.393, "c": 6.561, "beta": 113.35}, "sites": [["Ca", "4e", 0, 0.3286, 0.25], ["Si", "4a", 0, 0, 0], ["Si", "4e", 0, 0.6857, 0.25], ["O", "4e", 0, 0.0593, 0.25], ["O", "8f", 0.0957, 0.2003, 0.6037], ["O", "8f", 0.1977, 0.4332, 0.9129]], "relaxed_in": "r²SCAN", "starting_structure": "a guess that was made from an entry of the Crystallography Open Database, and that a learned potential may have relaxed"}, "values": {"bulk_modulus_by_the_RPA_in_GPa": "174 (Reuss's bound; only a stand-in for this quantity)"}, "notes_on_the_results": {"notes": ["Bulk modulus by the RPA: 174 ± 7 GPa, at zero pressure and without vibrations. That is at 10.07 Å³ per atom, where its energy is least.", "From the same cells r²SCAN gives 175 GPa, at its own 10.04 Å³ per atom. The two methods' own moduli differ by no more than the error, so this doesn't settle which is the larger.", "Both methods' values here are for a cell whose shape is free, which is Reuss's bound. This crystal yields unevenly, so in r²SCAN Hill's mean, which a ground state's stiffness gives, is about 4% higher. That difference comes from the definition, and not from the method.", "At those volumes the RPA's energy lies 257, 61, 0, 48 and 189 meV per atom above the lowest of them, and r²SCAN's figures are 251, 58, 0, 52 and 195.", "r²SCAN's curve is scaled and tilted to fit the RPA's energies, which scatter about it by 0.7 meV per atom. The symmetry is kept, so nothing here tests whether the crystal is stable."], "on_the_method": {"uncertainty_of_the_calculation": {"bulk modulus": "6 GPa"}}}, "run_times": {"this_calculation": ["Our DFT code, r²SCAN relaxation in a fixed cell, 9 runs (16 atoms, 294 k-points): from 8 s (1 step) to 38 s (5 steps) on 16 vCPUs, summing to 2.9 min."]}}